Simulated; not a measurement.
{"formula": "MnV3(PO4)6", "space_group": "P1", "property": "band gap and magnetic moments under pressure", "method": {"name": "r²SCAN+U (U = 1.7 eV on Mn and 1 eV on V), from cells of slightly less and more volume with the shape and atoms relaxed, at 0 K", "program": "dft", "known_error": "In our tests of r²SCAN on nine mostly stiff crystals without moments, the gap's dE/d ln V was on average 1.0 eV from the measured one and its dE/dP 7 meV per GPa, though a soft crystal's error per GPa can be many times that, and those tests say nothing of a magnet's slopes."}, "notes": ["The remaining notes are on the crystal's structure and ground state.", "In our tests on oxides, the gap in r²SCAN with a U missed measured ones by 0.5 eV on average, and was about as often too wide as too narrow.", "r²SCAN+U can choose the wrong magnetic order, or give one to a crystal that really has none.", "With a U, an order of the d orbitals can distort a crystal far more than it really does."], "caution": "Some of these results are doubtful; see the notes after them.", "structure": {"cell": {"a": 8.223, "b": 8.242, "c": 8.581, "alpha": 61.38, "beta": 61.39, "gamma": 60.1}, "sites": [["Mn", "1a", 0, 0, 0], ["V", "1a", 0.2933, 0.2833, 0.1342], ["V", "1a", 0.5073, 0.5082, 0.482], ["V", "1a", 0.7858, 0.7793, 0.651], ["P", "1a", 0.1148, 0.389, 0.8166], ["P", "1a", 0.1772, 0.892, 0.3104], ["P", "1a", 0.3917, 0.6781, 0.8166], ["P", "1a", 0.6241, 0.1767, 0.3096], ["P", "1a", 0.6768, 0.1119, 0.819], ["P", "1a", 0.8941, 0.6196, 0.3125], ["O", "1a", 0.0198, 0.8281, 0.4922], ["O", "1a", 0.0969, 0.4652, 0.2751], ["O", "1a", 0.1302, 0.1875, 0.8401], ["O", "1a", 0.1351, 0.398, 0.9803], ["O", "1a", 0.162, 0.0922, 0.289], ["O", "1a", 0.1666, 0.8768, 0.1448], ["O", "1a", 0.1857, 0.8335, 0.8483], ["O", "1a", 0.2719, 0.4515, 0.6346], ["O", "1a", 0.3794, 0.737, 0.3317], ["O", "1a", 0.4165, 0.481, 0.9694], ["O", "1a", 0.4476, 0.6496, 0.6297], ["O", "1a", 0.4623, 0.1707, 0.2724], ["O", "1a", 0.4857, 0.1155, 0.9815], ["O", "1a", 0.5458, 0.7512, 0.7926], ["O", "1a", 0.5497, 0.3765, 0.3359], ["O", "1a", 0.6383, 0.2768, 0.6389], ["O", "1a", 0.6536, 0.0144, 0.4905], ["O", "1a", 0.7397, 0.549, 0.3336], ["O", "1a", 0.7529, 0.9132, 0.7864], ["O", "1a", 0.8166, 0.1682, 0.1458], ["O", "1a", 0.8349, 0.6448, 0.5003], ["O", "1a", 0.8358, 0.1286, 0.8475], ["O", "1a", 0.8673, 0.8184, 0.1561], ["O", "1a", 0.9107, 0.5457, 0.7993]], "relaxed_in": "r²SCAN+U (U = 1.7 eV on Mn and 1 eV on V)", "starting_structure": "a calculated one from the Materials Project"}, "values": {"gap_slope_with_pressure_meV_per_GPa": 12.1, "gap_slope_with_log_volume_eV": -0.8, "least_direct_gap_slope_with_log_volume_eV": -1.0, "log_moment_slope_with_log_volume": 0.24, "hydrostatic_bulk_modulus_GPa": 66.4}, "ground_state": {"method": "r²SCAN+U", "program": "dft", "energy_above_hull_meV_per_atom": 34, "band_gap_eV": 0.71, "magnetic_order": "ferromagnetic", "kind_of_order_is_decided_in_this_method": false}, "notes_on_the_results": {"notes": ["With 2% less and more volume (steps of 0.02 in ln V), and the shape and atoms relaxed, in the same magnetic order, the pressure changes by +1.37 and −1.29 GPa, which is a bulk modulus of 66.4 GPa. Each 1% of volume changes a by 0.30%, b by 0.30% and c by 0.35%, and the angles too.", "The r²SCAN+U gap changes by +15 meV when squeezed and by −17 meV when stretched, so dE/d ln V is −0.80 eV and dE/dP is 12.1 meV per GPa.", "The least direct gap changes by +19 meV when squeezed and by −21 meV when stretched, so its dE/d ln V is −1.00 eV and its dE/dP is 15.0 meV per GPa.", "The integral of the spin density's size, which is 0.14 μB per atom, changes by −0.49% when squeezed and by +0.47% when stretched, so d ln m/d ln V is 0.24. The net moment doesn't change.", "A slope of under 1 eV in the volume is within the method's error, so even its sign is unsure.", "The remaining notes are on the crystal's structure and ground state.", "The crystal's relaxation began in space group R3 with 34 atoms in the primitive cell, and didn't keep that symmetry.", "The magnetic order is undecided, since the lowest states are too close to rank with confidence."]}, "run_times": {"this_property": ["r²SCAN+U relaxation in a fixed cell, 9 runs (68 atoms, 60 k-points, spin-polarised): from 8.5 min (4 steps) to 19 min (9 steps) on 16 vCPUs (AMD EPYC), summing to 2.2 h.", "r²SCAN+U single point, 3 runs (34 atoms, spin-polarised): from 1.9 min (120 k-points) to 2.1 min (5×5×5 k-mesh) on 16 vCPUs (AMD EPYC), summing to 6.0 min.", "r²SCAN+U single point with band energies, 3 runs (34 atoms, bands at 52 k-points, spin-polarised): from 1.9 min (5×5×5 k-mesh) to 2.3 min (120 k-points) on 16 vCPUs (AMD EPYC), summing to 6.4 min.", "Together these used 38 vCPU-hours."]}}